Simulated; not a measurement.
{"material": "amorphous SiO₂/largely crystalline HfO₂ with an oxide layer of 50% B and 50% V", "family": "dipole layers between amorphous silica and largely crystalline hafnia", "design": {"dopant": "B", "codopant": "V", "share": 50}, "added_cations_1e14_per_cm2": {"B": 3.63, "V": 3.63}, "method": "Learned potentials made this structure. NEP89 quenched the two films, and PET-MAD relaxed them, and then, with every mass set to 25 u, melted the middle of the stack at 5000 K, held it at 3200 K for 4.5 ps, cooled it to 1400 K in 9 ps and then to 100 K, and relaxed it. r²SCAN at 500 eV (PAW, Γ point, dipole correction) then relaxed it for up to 12 steps, towards 0.12 eV/Å. Atoms tagged 0 stayed where the potentials put them, and those tagged 2 moved as one body. The undoped stacks' and crystalline oxides' values were calculated beforehand in the DFT code, with the same PAW files. A threshold shift is the vacuum step of a blank, which is the same stack with a layer of HfO₂, less this stack's.", "check_against_measurements": "This method missed its check: for six elements, differences between mean shifts were 0.32 V off, where 0.25 was allowed and predicting no change gives 0.44. That supports a large change's direction, and not its size. The other quantities are unchecked. No measured shift was compared for B. No measured shift was compared for V.", "limits": "There is no silicon channel, gate metal or fixed charge, and the layer was put at the interface by hand. The potentials have no explicit long-range electrostatics. PET-MAD's energies favour large dipoles more than r²SCAN's do, so it probably exaggerates differences between layers. The slab's free faces can set its gap. The melt's height is fixed by an assumed volume for each oxide, which the added thickness mostly repeats.", "note": "This is one small glass. Its step scatters from glass to glass by 0.6 to 1.2 V, depending on the layer, so only the mean of many is a prediction. A state's shares are as the DFT code divides it among the atoms, and another division would give other shares.", "zero_of_the_shifts": "The blank only adds HfO₂ to HfO₂, which should shift nothing, yet its vacuum step lies 0.26 ± 0.05 V from that of the stack with no layer, for an unknown cause. So the zero of these shifts is unsure by about that much, and those from the blank were mostly more negative than the measured ones. This layer's mean shift is negative from the blank and positive from the stack with no layer, so the calculation doesn't show which way it moves a threshold.", "threshold_shift_of_all_cells_V": {"mean": -0.164, "standard_error": 0.074, "cells": 119, "mean_from_the_stack_with_no_layer": 0.111}, "r2SCAN": {"vacuum_step_hafnia_less_silica_eV": -1.229, "slab_gap_eV": 1.606, "highest_filled_state_shares": {"O": 0.95, "Si": 0.0, "Hf": 0.04, "B": 0.0, "V": 0.0}, "lowest_empty_state_shares": {"O": 0.24, "Si": 0.0, "Hf": 0.04, "B": 0.0, "V": 0.72}, "threshold_shift_V": -0.6, "largest_force_left_eV_per_angstrom": 0.092, "dopants": {"B": {"effective_coordination_number": 2.98, "oxygen_bond_angstrom": 1.368, "share_of_its_oxygens_on_Si": 0.3, "share_of_its_oxygens_on_Hf": 0.4}, "V": {"effective_coordination_number": 4.11, "oxygen_bond_angstrom": 1.751, "share_of_its_oxygens_on_Si": 0.06, "share_of_its_oxygens_on_Hf": 0.78}}, "Si_O_Si_bridges": 45, "oxygens_on_one_Si": 6, "O_O_bonds": 0}, "structure_from_the_learned_potentials": {"cell_angstrom": [10.5, 10.5, 29.0], "elements": "O O Si O O Si O O O O Si Si O Si O O Si Si Si O Si O O O Si Si O O O O Si Si O O O O Si O O O O O Si O Si Si O Si O O O O Si O O O O O O O O Si O Si Si Si O O Si O O O O O Hf O O O O O O Hf Hf Hf Hf O Hf Hf O O O O O O O Hf O Hf O O O O O O Hf O Hf Hf O O Hf O Hf O O O O O Hf Hf Hf O O Hf O O O Hf O O O Hf Hf O O Hf O O O O Hf Hf O O B O O O V O B O O O V O O O O O V O V B O O O B", "tags": "100111001101111001110010100101000110100000010100001100010110011111110101211221212111122111112222212112211222112221221111111122221112212212112222111111111111111111111111", "positions_angstrom": [[10.164, 5.644, 10.529], [4.109, 6.675, 7.22], [1.584, 4.051, 7.744], [9.792, 9.719, 12.086], [7.416, 5.492, 10.742], [1.283, 5.758, 10.358], [2.352, 7.379, 5.467], [8.678, 5.124, 7.36], [3.666, 3.592, 12.036], [8.783, 3.278, 9.412], [1.629, 8.667, 6.188], [8.868, 5.289, 11.454], [1.7, 0.374, 12.179], [1.851, 8.762, 9.37], [5.18, 1.548, 12.25], [1.655, 8.47, 7.814], [7.398, 9.168, 8.276], [4.099, 0.395, 9.24], [6.959, 0.065, 10.623], [2.563, 0.597, 14.704], [3.836, 0.393, 6.045], [2.869, 3.189, 7.276], [2.326, 5.16, 15.939], [0.127, 3.354, 7.579], [3.645, 5.222, 12.105], [7.943, 5.652, 5.996], [7.91, 9.407, 5.176], [0.73, 9.787, 9.94], [6.96, 10.434, 7.356], [1.7, 7.288, 9.992], [5.672, 6.67, 7.64], [6.789, 10.482, 5.736], [5.194, 10.15, 5.495], [3.276, 9.539, 9.608], [6.493, 9.818, 11.984], [5.534, 3.272, 6.402], [0.379, 0.132, 11.269], [0.074, 8.82, 5.7], [6.182, 8.06, 8.336], [6.534, 6.389, 6.309], [7.602, 4.289, 5.124], [2.514, 9.981, 5.793], [3.943, 3.288, 6.046], [3.631, 1.706, 10.096], [9.007, 8.393, 5.902], [5.397, 0.089, 12.896], [3.984, 0.674, 7.651], [2.973, 6.073, 6.214], [8.116, 2.613, 7.027], [3.692, 1.853, 5.291], [10.284, 1.585, 10.877], [1.72, 4.575, 9.308], [9.042, 3.619, 7.875], [3.614, 4.779, 5.392], [7.008, 1.477, 5.091], [4.725, 5.761, 10.98], [8.846, 6.849, 5.35], [2.1, 5.562, 11.744], [8.951, 3.702, 11.891], [8.65, 8.45, 7.501], [5.913, 5.393, 8.608], [4.529, 2.564, 11.162], [7.711, 1.443, 10.979], [8.939, 2.481, 10.811], [2.478, 10.152, 13.396], [5.954, 5.029, 10.197], [4.072, 9.727, 20.292], [5.687, 3.423, 10.382], [7.038, 2.917, 5.861], [7.911, 9.607, 9.733], [1.665, 5.462, 6.965], [4.006, 9.787, 12.963], [0.442, 5.986, 23.902], [4.347, 2.259, 17.01], [7.728, 6.753, 16.62], [8.082, 7.727, 21.894], [5.362, 0.732, 22.089], [8.796, 7.917, 18.074], [8.126, 2.475, 23.848], [1.066, 7.752, 19.025], [0.436, 2.486, 23.908], [4.338, 6.332, 15.411], [10.464, 9.265, 18.653], [0.047, 2.25, 18.354], [3.157, 4.014, 17.44], [0.435, 9.488, 23.909], [6.834, 4.226, 23.475], [0.476, 5.858, 18.788], [6.711, 9.546, 20.043], [3.071, 7.904, 15.333], [1.09, 0.559, 19.444], [7.379, 4.997, 17.516], [8.082, 4.224, 21.89], [8.126, 9.472, 23.854], [5.361, 4.232, 22.085], [1.584, 7.737, 23.48], [0.112, 0.734, 22.092], [8.158, 4.288, 19.72], [2.832, 7.743, 21.893], [9.327, 2.375, 20.226], [7.039, 2.701, 19.111], [8.082, 0.723, 21.896], [5.361, 7.735, 22.087], [4.918, 10.104, 16.486], [5.182, 9.511, 18.558], [0.109, 7.736, 22.093], [4.246, 2.482, 22.375], [6.832, 7.727, 23.478], [6.054, 7.676, 18.438], [4.926, 4.482, 16.1], [1.582, 0.736, 23.483], [8.131, 5.971, 23.849], [9.497, 2.481, 22.377], [1.845, 2.311, 17.333], [5.685, 2.48, 23.902], [2.878, 9.488, 23.853], [9.946, 1.963, 16.277], [9.747, 4.078, 18.431], [7.702, 7.766, 19.848], [7.833, 0.799, 19.691], [3.101, 0.813, 16.571], [0.452, 9.955, 16.701], [1.896, 4.543, 18.877], [6.132, 3.383, 17.265], [2.833, 4.234, 21.889], [2.883, 5.987, 23.844], [2.88, 2.49, 23.851], [9.499, 5.98, 22.376], [9.836, 0.082, 14.276], [9.24, 0.643, 18.232], [4.86, 4.231, 18.727], [9.495, 9.483, 22.38], [6.831, 0.727, 23.48], [0.28, 6.03, 16.837], [5.689, 5.98, 23.899], [4.25, 5.983, 22.371], [9.377, 6.035, 20.166], [0.111, 4.231, 22.091], [6.51, 0.435, 18.062], [9.244, 9.428, 20.232], [1.587, 4.234, 23.478], [4.245, 9.484, 22.378], [5.684, 9.48, 23.906], [2.832, 0.741, 21.896], [9.59, 9.488, 13.403], [3.147, 10.201, 18.234], [8.668, 6.326, 14.998], [8.955, 6.346, 12.661], [2.813, 0.527, 19.944], [8.024, 10.021, 16.1], [1.201, 5.968, 15.847], [1.049, 6.792, 14.749], [6.094, 7.192, 15.702], [4.08, 6.29, 20.232], [9.669, 0.344, 15.984], [6.098, 0.242, 14.349], [1.625, 8.79, 13.666], [3.531, 1.96, 19.786], [6.784, 5.87, 19.916], [5.647, 0.24, 9.689], [5.038, 6.012, 18.969], [4.01, 6.349, 17.621], [6.516, 0.38, 16.045], [1.945, 7.822, 14.591], [9.094, 8.366, 13.958], [4.077, 5.815, 13.526], [6.981, 2.008, 16.022], [8.936, 6.989, 13.845]]}, "structure_after_r2SCAN": {"cell_angstrom": [10.5, 10.5, 29.0], "elements": "O O Si O O Si O O O O Si Si O Si O O Si Si Si O Si O O O Si Si O O O O Si Si O O O O Si O O O O O Si O Si Si O Si O O O O Si O O O O O O O O Si O Si Si Si O O Si O O O O O Hf O O O O O O Hf Hf Hf Hf O Hf Hf O O O O O O O Hf O Hf O O O O O O Hf O Hf Hf O O Hf O Hf O O O O O Hf Hf Hf O O Hf O O O Hf O O O Hf Hf O O Hf O O O O Hf Hf O O B O O O V O B O O O V O O O O O V O V B O O O B", "tags": "100111001101111001110010100101000110100000010100001100010110011111110101211221212111122111112222212112211222112221221111111122221112212212112222111111111111111111111111", "positions_angstrom": [[10.136, 5.614, 10.554], [4.109, 6.675, 7.22], [1.584, 4.051, 7.744], [9.661, 9.673, 12.088], [7.389, 5.435, 10.755], [1.251, 5.738, 10.362], [2.352, 7.379, 5.467], [8.678, 5.124, 7.36], [3.63, 3.558, 12.053], [8.763, 3.253, 9.406], [1.629, 8.667, 6.188], [8.84, 5.226, 11.468], [1.561, 0.287, 12.223], [1.819, 8.738, 9.374], [5.088, 1.491, 12.273], [1.655, 8.47, 7.814], [7.398, 9.168, 8.276], [4.06, 0.382, 9.239], [6.899, 0.032, 10.645], [2.386, 0.43, 14.748], [3.836, 0.393, 6.045], [2.869, 3.189, 7.276], [2.018, 5.054, 15.981], [0.127, 3.354, 7.579], [3.601, 5.183, 12.115], [7.943, 5.652, 5.996], [7.91, 9.407, 5.176], [0.664, 9.713, 9.958], [6.96, 10.434, 7.356], [1.687, 7.259, 9.988], [5.672, 6.67, 7.64], [6.789, 10.482, 5.736], [5.194, 10.15, 5.495], [3.226, 9.538, 9.618], [6.413, 9.79, 12.008], [5.534, 3.272, 6.402], [0.274, 0.057, 11.274], [0.074, 8.82, 5.7], [6.182, 8.06, 8.336], [6.534, 6.389, 6.309], [7.602, 4.289, 5.124], [2.514, 9.981, 5.793], [3.943, 3.288, 6.046], [3.587, 1.692, 10.094], [9.007, 8.393, 5.902], [5.262, 0.011, 12.898], [3.984, 0.674, 7.651], [2.973, 6.073, 6.214], [8.116, 2.613, 7.027], [3.692, 1.853, 5.291], [10.208, 1.508, 10.848], [1.707, 4.568, 9.31], [9.042, 3.619, 7.875], [3.614, 4.779, 5.392], [7.008, 1.477, 5.091], [4.707, 5.723, 11.013], [8.846, 6.849, 5.35], [2.065, 5.534, 11.745], [8.926, 3.637, 11.888], [8.65, 8.45, 7.501], [5.913, 5.393, 8.608], [4.486, 2.531, 11.172], [7.639, 1.42, 10.994], [8.884, 2.433, 10.796], [2.34, 10.026, 13.413], [5.924, 4.999, 10.197], [3.69, 9.488, 20.373], [5.646, 3.393, 10.392], [7.038, 2.917, 5.861], [7.872, 9.596, 9.752], [1.665, 5.462, 6.965], [3.859, 9.716, 12.915], [0.023, 5.734, 23.996], [4.024, 2.089, 17.091], [7.459, 6.556, 16.679], [7.664, 7.475, 21.987], [4.943, 0.48, 22.182], [8.467, 7.688, 18.165], [7.708, 2.223, 23.941], [0.706, 7.57, 19.136], [0.018, 2.234, 24.001], [4.074, 6.183, 15.485], [10.086, 9.049, 18.727], [-0.289, 2.012, 18.428], [2.826, 3.867, 17.484], [0.016, 9.236, 24.002], [6.416, 3.974, 23.568], [0.132, 5.674, 18.869], [6.335, 9.319, 20.126], [2.832, 7.769, 15.416], [0.75, 0.357, 19.532], [7.111, 4.772, 17.538], [7.664, 3.972, 21.983], [7.708, 9.22, 23.947], [4.943, 3.979, 22.178], [1.166, 7.485, 23.573], [-0.307, 0.482, 22.185], [7.828, 4.048, 19.81], [2.413, 7.491, 21.986], [8.928, 2.139, 20.32], [6.695, 2.489, 19.145], [7.663, 0.471, 21.989], [4.943, 7.483, 22.18], [4.601, 9.908, 16.564], [4.833, 9.283, 18.64], [-0.309, 7.484, 22.186], [3.828, 2.23, 22.468], [6.414, 7.475, 23.572], [5.719, 7.454, 18.533], [4.592, 4.314, 16.159], [1.164, 0.484, 23.576], [7.713, 5.719, 23.942], [9.079, 2.229, 22.47], [1.514, 2.138, 17.425], [5.267, 2.228, 23.996], [2.459, 9.236, 23.946], [9.598, 1.753, 16.394], [9.473, 3.855, 18.572], [7.342, 7.533, 19.94], [7.476, 0.571, 19.767], [2.798, 0.651, 16.645], [0.114, 9.736, 16.774], [1.629, 4.469, 18.928], [5.808, 3.202, 17.318], [2.414, 3.982, 21.982], [2.464, 5.734, 23.937], [2.461, 2.238, 23.944], [9.081, 5.728, 22.47], [9.605, -0.013, 14.302], [8.903, 0.413, 18.345], [4.528, 4.03, 18.774], [9.077, 9.231, 22.473], [6.412, 0.474, 23.573], [-0.039, 5.862, 16.916], [5.27, 5.728, 23.992], [3.831, 5.731, 22.464], [9.002, 5.817, 20.257], [-0.307, 3.979, 22.184], [6.2, 0.18, 18.128], [8.866, 9.187, 20.318], [1.168, 3.982, 23.571], [3.826, 9.232, 22.471], [5.266, 9.228, 23.999], [2.414, 0.488, 21.989], [9.408, 9.416, 13.39], [2.826, 10.057, 18.319], [8.405, 6.303, 15.028], [8.909, 6.205, 12.729], [2.468, 0.312, 20.038], [7.751, 9.809, 16.148], [0.899, 5.869, 15.928], [0.754, 6.76, 14.877], [5.817, 7.038, 15.82], [3.74, 6.054, 20.31], [9.366, 0.14, 16.014], [5.841, 0.074, 14.412], [1.484, 8.658, 13.674], [3.215, 1.749, 19.974], [6.436, 5.619, 19.971], [5.599, 0.209, 9.703], [4.705, 5.8, 19.047], [3.695, 6.17, 17.691], [6.209, 0.156, 16.127], [1.714, 7.724, 14.66], [8.898, 8.289, 13.912], [3.966, 5.743, 13.569], [6.645, 1.788, 16.124], [8.766, 6.911, 13.868]]}, "run_times": ["melt and quench of 2 cells with the learned potential PET-MAD, 64 runs (168 atoms): 3,073 to 8,856 s each on 4 vCPUs (AMD EPYC, Intel Xeon).", "r²SCAN relaxation, 128 runs (168 atoms): 133 to 904 s each on 16 vCPUs (AMD EPYC, Intel Xeon).", "HSE06 single point, 4 runs (168 atoms): 426 to 1,150 s each on 16 vCPUs (AMD EPYC, Intel Xeon)."]}